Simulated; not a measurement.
{"series": "Splitting the dimer of MEt5, in the gas", "what_changes": "the central atom, M", "about": "These values are gathered from the members' own records, and the series may have further members that aren't given here. A pair of members is compared in the methods that have both. The methods disagree on it if two put it in opposite orders, each by more than any stated margin, and it's otherwise too close to tell if one is within that margin. Signs are counted likewise. A percentage is null where the mean size is within the margin. Agreement between methods doesn't show that they're right.", "quantities": [{"quantity": "the reaction's enthalpy at 298 K, in kJ/mol", "methods_and_checks": ["Single points, in Gaussian bases, on PBE0-D3(BJ) structures, with shared vibrational and spin–orbit terms. CCSD(T) is in a triple-zeta basis, with MP2's correction to quadruple zeta. A member may never have been made. The check that follows covers only the members that are marked as within it. On 20 measured enthalpies of splitting dimers (halides of Li, Na, K, Al, Ga, In, Sn and Fe, and Al2Me6), ωB97M-V is off by a mean of 5 kJ/mol (3.1%), and passes the marks that were set beforehand."], "members": [{"member": "NbEt5", "note": "The lowest dimer found is a loose pair, with no bonded bridge.", "ωB97M-V": 25.6, "PBE0-D3(BJ)": 25.7, "r²SCAN-D4": 20.2, "ωB97M(2)": 22.8}, {"member": "TaEt5", "note": "The lowest dimer found is a loose pair, with no bonded bridge.", "ωB97M-V": 6.0, "PBE0-D3(BJ)": 12.0, "r²SCAN-D4": 6.5, "ωB97M(2)": -3.2}, {"member": "MoEt5", "note": "The lowest dimer found is a loose pair, with no bonded bridge. In ωB97M-V the broken-symmetry singlet (a mixture of spins, with ⟨S²⟩ = 1.02 in ωB97M-V) of [MoEt5]2 is only 0 kJ/mol higher, which is too little to be sure of its spin. ", "ωB97M-V": 25.2, "PBE0-D3(BJ)": 29.8, "r²SCAN-D4": 19.6}, {"member": "WEt5", "note": "The lowest dimer found is a loose pair, with no bonded bridge. In ωB97M-V, [WEt5]2 is a mixture of spins (⟨S²⟩ is 1.01, against 0.00 for a pure singlet), and its energy isn't corrected for that. In ωB97M-V the triplet of [WEt5]2 is only 6 kJ/mol higher, which is too little to be sure of its spin. ", "ωB97M-V": 26.9, "PBE0-D3(BJ)": 25.7, "r²SCAN-D4": 20.5, "ωB97M(2)": 25.7}]}]}